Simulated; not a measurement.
{"defect": "a vacancy of O", "place": "3.2 Å into the amorphous HfO₂ from interface 1, amorphous La₂O₃ under amorphous HfO₂", "stack": "amorphous La₂O₃ on amorphous HfO₂", "series": ["the O vacancy in a stack of amorphous La₂O₃ on amorphous HfO₂, by its depth at interface 1, amorphous La₂O₃ under amorphous HfO₂"], "model": "The clean cell has 210 atoms and is 11.0 × 11.0 Å in the plane. It repeats 13 Å of amorphous La₂O₃ and 12 Å of amorphous HfO₂, with no vacuum. The periodic stack has 13 Å of amorphous La₂O₃ and 12 Å of amorphous HfO₂, with two abrupt interfaces and no hydrogen. Both glasses were melted and quenched together, with walls to keep their cations from mixing, on the learned potential NEP89, and then annealed on the learned potential PET-MAD, while a restraint kept the layers from polarising along the normal. This one was chosen from 8 that r²SCAN relaxed, by their energies, gaps, built-in fields and odd coordinations. r²SCAN aged it by keeping whichever of 280 local disturbances lowered it, and relaxed its atoms and its period at a fixed area. It is one model of many possible local structures.", "method": "Plane-wave PAW DFT in our DFT code, with waves that fade out about a cutoff of 510 eV and end at 561, the one k-point (¼, ¼, ¼) and 0.01 eV of Gaussian smearing. The meta-GGA r²SCAN and the screened hybrid HSE06 each relaxed all the atoms, at a fixed lattice. The learned potential PET-MAD, which knows no charge, relaxed 40 starts near this site and proposed 4 forms. Rough neutral single points, and then the relaxed states' orbitals, suggested which charges could be stable with the Fermi level between about -0.7 and 5.0 eV on HSE06's scale below. No charge past ±4 was tried, nor past ±2 in a cell that differs from the clean one only by an O atom or an added H. r²SCAN relaxed the likeliest forms, and some that were built by rule, with the charge +2, +1 or 0. In each charge that it held, it also relaxed any new form among the lowest two that another learned potential found from those forms and 32 or more distortions. That search had two rounds, whose starts and forms are counted together, repeats included. The second had more and other distortions, and handed up to twice as many forms to r²SCAN. HSE06 relaxed the lowest of them and further starts, with the charge +2, +1, 0 or −1. Each charge's lowest state was then solved again, in every functional, with a free spin and a search for lower electronic states. A charge counts only if it stays at the defect. Its periodic images are removed by this study's own solution of Komsa and Pasquarello's model, with a Gaussian charge and a fitted dipole between layers of calculated permittivity, lined up at the far atoms. As a check, HSE06 relaxed each state again in a cell of twice the area, without that search. A layer's band edges are calculated apart, in the same functional on a k-mesh, and lined up by the potential at its inner atoms. They are the bulk material's, and lack a thin layer's confinement, though a monolayer's are those of the lone sheet. A crystal's have r²SCAN's shift from spin–orbit coupling, which nothing else has, and a glass's lie in the tails of its bands. No energy has vibrations or temperature.", "known_errors": "Against 10 measured levels of dangling bonds at Si and SiC under SiO₂, HSE06 was 0.58 eV off on average (28% of the gap). That failed our check, as it did no better between like cases than predicting no change. On Si its +1/0 levels were on average 0.31 eV too low (28%), and its 0/−1 levels 0.13 eV too high (12%). On SiC those of a C adatom over a second-layer C, which may not be the measured centre, were 2.01 eV too high (62%). Against 46 measured levels of main-group defects in bulk crystals, placed in the middle of such stacks' channels, HSE06 gave a value for 43, and was 0.13 eV off on average (7% of the gap). That missed our marks, but beat predicting no change between like cases. Against 24 measured levels of transition metals placed likewise, HSE06 was 0.18 eV off on average (13% of the gap). That passed our check. Against 9 measured levels in insulators, which are less surely assigned, HSE06 gave a value for 7, and was 0.54 eV off on average (8% of the insulator's calculated gap), mostly too low. That missed our marks, but beat predicting no change between like cases. Against 36 measured valence offsets at insulators, HSE06 was 0.73 eV off on average (36% of their size), mostly too low. That missed our marks, but beat predicting no change between like cases. HSE06's isotropic hyperfine couplings were a median of 22% from 9 measured ones. That missed our marks, but beat predicting no change between like cases. A 4×4 k-mesh moved r²SCAN's formation energies of seven defects by up to 0.03 eV (about 1%) in a stack on Si that is 12 Å wide, and a Si vacancy's by 0.18 eV (about 5%) in one of 11 Å. The search for forms had one round unless the method says two, and it can miss a lower one, above all in a glass. After one round, a harder search put some charge over 0.1 eV lower in r²SCAN in 18 of 70 random defects, by 0.55 eV on average (19% of those formation energies) and up to 1.3. After two, a third round did so in 8 of 50 others, by 0.47 eV on average (23% of those formation energies) and up to 1.0. A state with fewer than two unpaired electrons had our DFT code's light search for lower electronic states, and its standard one lowered none of 180 such states. In 139 defects, VASP's r²SCAN levels on the same structures differed by 0.02 eV on average (0.8% of the first layer's HSE06 gap).", "notes": ["In HSE06's charge +2 every held start rebonded, so that the defect left the site at which it was made, or spread into the glass. A level to a charge that stayed includes that rearrangement, which needn't be undone when the carrier returns.", "In HSE06's charge +2 the atoms that have moved or rebonded reach nearly or right across the cell, so that form may need its own periodic images. A cell of twice the area gave no check of it.", "No vacancy was annealed. An ionic glass can close up around an ionised one, so charge +2 may reach lower forms, which would raise its levels. In two bulk cells of amorphous IGZO, anneals gained 0.5 to 0.9 eV, though much of that may have been the glass's own ageing.", "A level within about 1 eV of an edge of amorphous HfO₂ may be that of a carrier which the glass traps by itself, beside the defect."], "conventions": "Edges, levels and orbitals count from each functional's own valence edge of amorphous La₂O₃, where that layer comes nearest to the defect. A formation energy has the Fermi level there, and exchanges atoms with O₂ molecules. Atoms keep their numbers in the clean stack. The near atoms' places count from the defect's centre, with z across the layers. Each is at its periodic image nearest that, so a bond may cross the cell's edge. An IAO charge is an atom's charge in our DFT code's intrinsic atomic orbitals. A distortion includes any shift of whole layers against each other, which so small a cell can exaggerate.", "the_site_in_the_clean_stack_in_HSE06": {"atoms": [{"atom": "O152", "bonds_angstrom": ["Hf 2.058", "Hf 2.245", "Hf 2.291", "Hf 2.582"], "bond_angles_degrees": [93.3, 98.0, 99.2, 104.4, 113.2, 138.3], "iao_charge": -0.8}], "distances_between_its_neighbours_angstrom": [3.25, 3.32, 3.39, 3.58, 4.07, 4.51]}, "band_edges_eV": {"HSE06": {"amorphous La₂O₃": {"valence": 0.0, "conduction": 4.72}, "amorphous HfO₂": {"valence": -0.68, "conduction": 4.88}}, "HISS": {"amorphous La₂O₃": {"valence": 0.0, "conduction": 5.35}, "amorphous HfO₂": {"valence": -0.84, "conduction": 5.52}}, "TASK": {"amorphous La₂O₃": {"valence": 0.0, "conduction": 4.85}, "amorphous HfO₂": {"valence": -0.68, "conduction": 4.64}}, "r²SCAN": {"amorphous La₂O₃": {"valence": 0.0, "conduction": 3.73}, "amorphous HfO₂": {"valence": -0.56, "conduction": 3.89}}}, "lowest held charges as the Fermi level rises through the gap of amorphous La₂O₃": {"HSE06": ["+2", "0"], "HISS": ["+2", "0"], "TASK": ["+2", "0"], "r²SCAN": ["+2", "0"]}, "charge_transition_levels": [{"charges": "+2/+1", "eV": {"HSE06": 4.52, "HISS": 5.13, "TASK": 3.95, "r²SCAN": 3.78}, "against amorphous La₂O₃": {"in the gap": ["HSE06", "HISS", "TASK"], "over the conduction edge": ["r²SCAN"]}, "in_HSE06": {"both_charges_can_be_the_lowest": false, "mass_weighted_distortion_angstrom_root_u": 14.9, "note": "The two charges differ in their bonds, so the distortion and any relaxation energy include that rebonding, which may have a barrier.", "from the edges of amorphous La₂O₃, eV": {"over_valence": 4.52, "under_conduction": 0.2}, "from the edges of amorphous HfO₂, eV": {"over_valence": 5.2, "under_conduction": 0.35}, "at the fixed atoms of charge +1": {"vertical_level_eV": 1.85}}}, {"charges": "+2/0", "eV": {"HSE06": 3.94, "HISS": 4.51, "TASK": 3.49, "r²SCAN": 3.24}, "against amorphous La₂O₃": {"in the gap": ["HSE06", "HISS", "TASK", "r²SCAN"]}, "in_HSE06": {"both_charges_can_be_the_lowest": true, "mass_weighted_distortion_angstrom_root_u": 15.7, "note": "The two charges differ in their bonds, so the distortion and any relaxation energy include that rebonding, which may have a barrier.", "from the edges of amorphous La₂O₃, eV": {"over_valence": 3.94, "under_conduction": 0.79}, "from the edges of amorphous HfO₂, eV": {"over_valence": 4.61, "under_conduction": 0.94}}}, {"charges": "+1/0", "eV": {"HSE06": 3.35, "HISS": 3.88, "TASK": 3.02, "r²SCAN": 2.71}, "against amorphous La₂O₃": {"in the gap": ["HSE06", "HISS", "TASK", "r²SCAN"]}, "in_HSE06": {"both_charges_can_be_the_lowest": false, "mass_weighted_distortion_angstrom_root_u": 4.3, "from the edges of amorphous La₂O₃, eV": {"over_valence": 3.35, "under_conduction": 1.37}, "from the edges of amorphous HfO₂, eV": {"over_valence": 4.03, "under_conduction": 1.53}, "at the fixed atoms of charge +1": {"vertical_level_eV": 4.32, "relaxation_energy_eV": 0.97}, "at the fixed atoms of charge 0": {"vertical_level_eV": 2.26, "relaxation_energy_eV": 1.09}, "eV in a cell of twice the area": 3.36}}], "charge_states": [{"charge": "+2", "formation_energy_eV": {"HSE06": -1.83, "HISS": -2.55, "r²SCAN": -0.17}, "in_HSE06": {"net_spin_moment_mu_B": 0, "atoms": [{"atom": "Hf93", "bonds_angstrom": {"O133": 1.994, "O183": 2.007, "O165": 2.06, "O205": 2.074, "O196": 2.144, "O132": 2.369}, "iao_charge": 1.56, "iao_charge_in_the_clean_stack": 1.5}, {"atom": "Hf107", "bonds_angstrom": {"O147": 2.059, "O190": 2.06, "O179": 2.161, "O135": 2.199, "O183": 2.228, "O165": 2.251, "O140": 2.252}, "iao_charge": 1.58, "iao_charge_in_the_clean_stack": 1.56}, {"atom": "Hf106", "bonds_angstrom": {"O194": 2.051, "O183": 2.077, "O55": 2.084, "O179": 2.201, "O162": 2.207, "O157": 2.26, "O172": 2.313}, "iao_charge": 1.57, "iao_charge_in_the_clean_stack": 1.56}, {"atom": "Hf130", "bonds_angstrom": {"O167": 2.026, "O131": 2.036, "O208": 2.036, "O169": 2.091, "O205": 2.107, "O88": 2.178}, "iao_charge": 1.49, "iao_charge_in_the_clean_stack": 1.51}, {"atom": "La28", "bonds_angstrom": {"O49": 2.37, "O71": 2.446, "O69": 2.477, "O166": 2.485, "O87": 2.541, "O43": 2.606}, "iao_charge": 1.19, "iao_charge_in_the_clean_stack": 1.21}, {"atom": "O64", "bonds_angstrom": {"La21": 2.206, "La17": 2.353, "La35": 2.437, "La26": 2.741}, "bond_angles_degrees": [94.5, 94.8, 96.8, 98.0, 116.6, 144.3], "iao_charge": -0.66, "iao_charge_in_the_clean_stack": -0.69}, {"atom": "La30", "bonds_angstrom": {"O39": 2.205, "O43": 2.359, "O65": 2.404, "O58": 2.596, "O40": 2.634, "O166": 2.652}, "iao_charge": 1.1, "iao_charge_in_the_clean_stack": 1.07}, {"atom": "O158", "bonds_angstrom": {"Hf114": 2.006, "Hf128": 2.089, "La16": 2.401}, "bond_angles_degrees": [110.5, 112.8, 136.0], "iao_charge": -0.74, "iao_charge_in_the_clean_stack": -0.77}], "distances_across_the_defect_angstrom": {"Hf93–Hf107": 3.39, "Hf107–Hf106": 3.55, "Hf93–Hf130": 3.66, "Hf93–Hf106": 3.82, "Hf106–Hf130": 4.3, "Hf107–Hf130": 4.98}, "new_bonds_angstrom": {"La26–O64": 2.74, "La27–O207": 2.99, "La32–O81": 2.87, "La35–O80": 2.62, "Hf93–O132": 2.37, "Hf107–O140": 2.25, "Hf107–O183": 2.23, "Hf108–O194": 2.4, "Hf128–O206": 2.49}, "broken_bonds_angstrom": {"La28–O64": 3.84, "La30–O158": 3.38, "Hf92–O194": 3.63, "Hf95–O167": 2.93, "Hf98–O132": 3.08, "Hf99–O183": 4.16, "Hf107–O151": 2.85, "Hf119–O140": 3.09}, "largest_move_of_a_host_atom_angstrom": {"within 5 Å": 1.78, "beyond": 0.79}, "included_correction_for_periodic_images_eV": 0.13, "near_atoms_angstrom": {"O183": [-0.28, -0.61, 0.62], "Hf93": [-1.22, 0.62, 1.9], "Hf107": [-1.81, -1.25, -0.87], "Hf106": [1.34, -1.91, 0.62], "O205": [0.59, 1.63, 1.9], "O190": [-0.97, -0.14, -2.39], "O131": [-0.2, 2.47, -1.02], "O194": [2.03, -1.28, -1.2], "Hf130": [1.47, 2.36, 0.13], "O179": [-0.29, -2.76, -0.6], "O165": [-2.81, -0.11, 0.8], "O55": [2.7, -0.43, 1.15], "O169": [2.44, 1.32, -1.4], "O196": [-2.17, 2.37, 1.09], "La35": [1.27, -0.05, -3.23], "O133": [-0.86, -0.48, 3.51], "O151": [-3.08, 1.18, -1.65], "O140": [-2.58, -2.81, 0.57], "O172": [1.75, -2.16, 2.88], "O162": [0.69, -3.87, 1.41], "O208": [3.37, 2.32, 0.86], "O147": [-3.87, -1.36, -0.98], "O167": [0.86, 4.02, 1.11], "O135": [-2.18, -2.75, -2.43], "O157": [2.94, -3.41, 0.07], "O132": [-2.97, 1.07, 3.43], "Hf114": [3.17, -2.78, -2.12], "O88": [2.29, 4.0, -1.05], "O58": [2.92, -1.91, -3.91], "La26": [-1.94, -1.62, -4.73], "O64": [0.38, -0.38, -5.47], "O87": [3.85, 1.29, -3.74], "Hf128": [-4.46, -2.9, -2.09], "O65": [-4.35, -1.72, -3.75], "La17": [1.55, -2.39, -5.85], "La21": [-0.51, 1.38, -6.46], "O158": [4.78, -3.79, -2.77], "La28": [3.54, 1.69, -6.23], "O43": [3.21, -0.85, -6.72], "La30": [4.99, -1.78, -5.48], "O71": [1.39, 2.49, -7.08], "O40": [-3.6, -1.89, -6.54], "O166": [-5.21, 0.73, -5.8], "La16": [4.21, -5.5, -4.36], "O49": [4.59, 3.8, -6.12], "O39": [4.97, -3.91, -6.05], "O69": [4.59, 1.22, -8.42]}}}, {"charge": "+1", "formation_energy_eV": {"HSE06": 2.69, "HISS": 2.58, "r²SCAN": 3.61}, "in_HSE06": {"net_spin_moment_mu_B": 1, "atoms": [{"atom": "Hf93", "bonds_angstrom": {"O133": 1.979, "O183": 2.04, "O205": 2.04, "O165": 2.045, "O196": 2.27}, "iao_charge": 1.35, "iao_charge_in_the_clean_stack": 1.5}, {"atom": "Hf107", "bonds_angstrom": {"O147": 2.024, "O190": 2.026, "O135": 2.127, "O179": 2.166, "O165": 2.179, "O151": 2.404, "O140": 2.727}, "iao_charge": 1.43, "iao_charge_in_the_clean_stack": 1.56}, {"atom": "Hf106", "bonds_angstrom": {"O183": 2.064, "O55": 2.089, "O194": 2.116, "O162": 2.183, "O179": 2.207, "O157": 2.229, "O172": 2.345}, "iao_charge": 1.47, "iao_charge_in_the_clean_stack": 1.56}, {"atom": "Hf130", "bonds_angstrom": {"O208": 2.025, "O131": 2.051, "O167": 2.055, "O205": 2.081, "O169": 2.084, "O88": 2.175}, "iao_charge": 1.44, "iao_charge_in_the_clean_stack": 1.51}, {"atom": "La28", "bonds_angstrom": {"O49": 2.372, "O71": 2.427, "O166": 2.473, "O69": 2.473, "O87": 2.557, "O43": 2.618}, "iao_charge": 1.18, "iao_charge_in_the_clean_stack": 1.21}, {"atom": "O64", "bonds_angstrom": {"La21": 2.216, "La17": 2.354, "La35": 2.466, "La26": 2.661}, "bond_angles_degrees": [93.5, 95.2, 98.2, 98.2, 116.8, 144.4], "iao_charge": -0.66, "iao_charge_in_the_clean_stack": -0.69}, {"atom": "Hf92", "bonds_angstrom": {"O62": 1.922, "O200": 1.961, "O135": 2.103, "O42": 2.162, "O179": 2.284, "O134": 2.397}, "iao_charge": 1.47, "iao_charge_in_the_clean_stack": 1.51}, {"atom": "O194", "bonds_angstrom": {"Hf114": 2.07, "Hf106": 2.116, "La35": 2.461, "Hf108": 2.484}, "bond_angles_degrees": [95.1, 97.1, 98.8, 101.2, 109.3, 144.8], "iao_charge": -0.76, "iao_charge_in_the_clean_stack": -0.76}], "distances_across_the_defect_angstrom": {"Hf93–Hf107": 3.37, "Hf93–Hf106": 3.53, "Hf93–Hf130": 3.61, "Hf107–Hf106": 3.84, "Hf106–Hf130": 4.33, "Hf107–Hf130": 4.96}, "new_bonds_angstrom": {"La26–O64": 2.66, "La35–O80": 2.76, "Hf107–O140": 2.73, "Hf108–O194": 2.48, "Hf128–O206": 2.47}, "broken_bonds_angstrom": {"La28–O64": 3.88, "Hf92–O194": 3.58}, "largest_move_of_a_host_atom_angstrom": {"within 5 Å": 0.81, "beyond": 0.79}, "hirshfeld_spins": {"Hf93": 0.31, "Hf107": 0.21, "Hf106": 0.12, "Hf130": 0.06}, "hyperfine_couplings_MHz": [{"atom": "Hf93", "isotope": "Hf-177", "isotropic": 135.8, "principal_values": [122.7, 125.0, 159.7]}, {"atom": "Hf107", "isotope": "Hf-177", "isotropic": 69.2, "principal_values": [59.9, 63.4, 84.2]}, {"atom": "O183", "isotope": "O-17", "isotropic": -11.3, "principal_values": [-23.1, -5.4, -5.3]}, {"atom": "O179", "isotope": "O-17", "isotropic": -9.6, "principal_values": [-15.5, -6.7, -6.5]}], "localised_orbitals": [{"eV": 2.25, "spin": "up", "filling": 1.0, "share_on_the_near_atoms": 0.91, "largest_shares": {"Hf93": 0.26, "Hf107": 0.16, "O183": 0.08, "Hf106": 0.07}}, {"eV": 4.11, "spin": "down", "filling": 0.0, "share_on_the_near_atoms": 0.83, "largest_shares": {"Hf93": 0.21, "Hf107": 0.14, "Hf106": 0.1, "O183": 0.06}}], "included_correction_for_periodic_images_eV": 0.04, "near_atoms_angstrom": {"Hf93": [-1.03, 0.42, 1.82], "Hf107": [-1.92, -1.08, -1.07], "Hf106": [1.37, -1.94, 0.72], "O183": [-0.12, -1.4, 2.05], "O205": [0.64, 1.59, 1.83], "O179": [-0.4, -2.51, -0.47], "O194": [1.99, -1.27, -1.19], "O131": [-0.18, 2.43, -1.13], "O190": [-0.95, -0.13, -2.57], "Hf130": [1.47, 2.35, 0.08], "O165": [-2.66, -0.29, 0.82], "O55": [2.72, -0.4, 1.15], "O169": [2.51, 1.31, -1.4], "O196": [-2.18, 2.24, 1.12], "La35": [1.32, -0.03, -3.2], "O151": [-2.95, 1.03, -1.58], "O133": [-1.02, 0.1, 3.78], "Hf108": [3.94, 0.07, -0.42], "O167": [0.62, 3.99, 0.97], "O208": [3.35, 2.43, 0.85], "O162": [0.76, -3.92, 1.4], "O135": [-2.2, -2.66, -2.47], "O147": [-3.92, -1.35, -0.97], "O172": [2.07, -2.3, 2.93], "O140": [-2.84, -3.17, 0.43], "O62": [0.32, -2.33, -3.64], "Hf92": [-0.35, -3.67, -2.44], "O157": [2.92, -3.4, 0.09], "Hf114": [3.13, -2.75, -2.09], "O88": [2.26, 4.0, -1.08], "O42": [1.65, -4.32, -1.95], "La26": [-1.89, -1.55, -4.75], "O134": [-0.46, -5.31, -0.7], "O64": [0.39, -0.37, -5.46], "O87": [3.9, 1.33, -3.72], "O200": [-0.55, -5.04, -3.83], "La17": [1.57, -2.38, -5.8], "La21": [-0.47, 1.4, -6.46], "La28": [3.58, 1.69, -6.23], "O43": [3.22, -0.86, -6.72], "O71": [1.45, 2.47, -7.1], "O166": [-5.19, 0.72, -5.78], "O49": [4.66, 3.8, -6.11], "O69": [4.61, 1.21, -8.43]}}, "change of HSE06's formation energy in a cell of twice the area, eV": 0.04}, {"charge": "0", "formation_energy_eV": {"HSE06": 6.04, "HISS": 6.46, "r²SCAN": 6.32}, "in_HSE06": {"net_spin_moment_mu_B": 0, "atoms": [{"atom": "Hf93", "bonds_angstrom": {"O133": 2.031, "O165": 2.037, "O205": 2.044, "O183": 2.071, "O196": 2.296}, "iao_charge": 1.23, "iao_charge_in_the_clean_stack": 1.5}, {"atom": "Hf107", "bonds_angstrom": {"O190": 2.022, "O147": 2.045, "O179": 2.165, "O135": 2.179, "O165": 2.21, "O151": 2.428, "O140": 2.772}, "iao_charge": 1.38, "iao_charge_in_the_clean_stack": 1.56}, {"atom": "Hf106", "bonds_angstrom": {"O183": 2.065, "O55": 2.099, "O194": 2.143, "O179": 2.179, "O162": 2.225, "O172": 2.389, "O157": 2.527}, "iao_charge": 1.34, "iao_charge_in_the_clean_stack": 1.56}, {"atom": "Hf130", "bonds_angstrom": {"O208": 2.032, "O131": 2.055, "O167": 2.073, "O205": 2.073, "O169": 2.086, "O88": 2.262}, "iao_charge": 1.41, "iao_charge_in_the_clean_stack": 1.51}, {"atom": "La28", "bonds_angstrom": {"O49": 2.372, "O71": 2.428, "O166": 2.462, "O69": 2.498, "O87": 2.542, "O43": 2.63}, "iao_charge": 1.18, "iao_charge_in_the_clean_stack": 1.21}, {"atom": "O64", "bonds_angstrom": {"La21": 2.21, "La17": 2.348, "La35": 2.492, "La26": 2.671}, "bond_angles_degrees": [93.0, 95.1, 97.3, 98.0, 117.6, 144.6], "iao_charge": -0.67, "iao_charge_in_the_clean_stack": -0.69}, {"atom": "Hf92", "bonds_angstrom": {"O62": 1.925, "O200": 1.968, "O135": 2.098, "O42": 2.167, "O179": 2.238, "O134": 2.406}, "iao_charge": 1.47, "iao_charge_in_the_clean_stack": 1.51}, {"atom": "O194", "bonds_angstrom": {"Hf114": 2.057, "Hf106": 2.143, "Hf108": 2.426, "La35": 2.437}, "bond_angles_degrees": [96.5, 98.6, 101.0, 101.9, 113.9, 136.9], "iao_charge": -0.76, "iao_charge_in_the_clean_stack": -0.76}], "distances_across_the_defect_angstrom": {"Hf93–Hf107": 3.28, "Hf93–Hf106": 3.31, "Hf93–Hf130": 3.5, "Hf107–Hf106": 3.65, "Hf106–Hf130": 4.11, "Hf107–Hf130": 4.8}, "new_bonds_angstrom": {"La26–O64": 2.67, "La35–O80": 2.83, "Hf107–O140": 2.77, "Hf108–O194": 2.43, "Hf128–O206": 2.44}, "broken_bonds_angstrom": {"La28–O64": 3.86, "Hf92–O194": 3.62}, "largest_move_of_a_host_atom_angstrom": {"within 5 Å": 0.82, "beyond": 0.78}, "localised_orbitals": [{"eV": 2.57, "spin": "both", "filling": 1.0, "share_on_the_near_atoms": 0.9, "largest_shares": {"Hf93": 0.24, "Hf106": 0.16, "Hf107": 0.15, "O183": 0.06}}], "included_correction_for_periodic_images_eV": 0.0, "near_atoms_angstrom": {"Hf93": [-1.01, 0.37, 1.77], "Hf106": [1.24, -1.82, 0.72], "Hf107": [-1.86, -1.05, -1.05], "O205": [0.64, 1.58, 1.9], "O183": [-0.23, -1.52, 2.13], "O179": [-0.4, -2.56, -0.52], "Hf130": [1.43, 2.24, 0.1], "O194": [2.06, -1.3, -1.19], "O131": [-0.16, 2.46, -1.17], "O190": [-0.97, -0.13, -2.62], "O165": [-2.7, -0.26, 0.83], "O55": [2.7, -0.38, 1.14], "O169": [2.52, 1.28, -1.39], "O196": [-2.17, 2.24, 1.12], "La35": [1.33, -0.06, -3.16], "O151": [-2.93, 1.06, -1.57], "O133": [-1.01, 0.09, 3.78], "Hf108": [3.94, 0.03, -0.44], "O167": [0.62, 3.94, 0.98], "O162": [0.79, -3.9, 1.36], "O208": [3.31, 2.46, 0.86], "O147": [-3.88, -1.34, -0.96], "O172": [2.04, -2.26, 2.92], "O135": [-2.19, -2.67, -2.47], "O140": [-2.82, -3.18, 0.45], "O62": [0.3, -2.33, -3.64], "Hf92": [-0.36, -3.69, -2.45], "O157": [2.98, -3.51, 0.02], "Hf114": [3.16, -2.8, -2.06], "O88": [2.26, 3.98, -1.09], "O42": [1.65, -4.35, -1.99], "La26": [-1.89, -1.54, -4.73], "O134": [-0.44, -5.34, -0.69], "O64": [0.4, -0.37, -5.45], "O87": [3.9, 1.32, -3.7], "O200": [-0.55, -5.06, -3.85], "La17": [1.56, -2.38, -5.79], "La21": [-0.46, 1.4, -6.46], "La28": [3.58, 1.68, -6.2], "O43": [3.23, -0.87, -6.71], "O71": [1.47, 2.47, -7.1], "O166": [-5.21, 0.69, -5.76], "O49": [4.67, 3.79, -6.12], "O69": [4.62, 1.21, -8.42]}}, "change of HSE06's formation energy in a cell of twice the area, eV": 0.05, "higher_forms_without_the_electronic_search": {"HSE06": [{"eV_higher": 0.05, "net_spin_moment_mu_B": 0}], "r²SCAN": [{"eV_higher": 0.08, "net_spin_moment_mu_B": 0}]}}], "to_add_to_HSE06's_formation_energies_eV": {"with O from amorphous HfO₂ that is in equilibrium with the element Hf": -5.2}, "charges_tried_and_not_held": {"HSE06": {"−1": "an electron lay in the stack's own empty states, wholly or in part"}}, "agreement_of_the_functionals": {"formation_energies_of_one_sign": "3 of 3"}, "run_times": ["r²SCAN relaxation in our DFT code (210 atoms): 86 s on 16 vCPUs (AMD EPYC).", "search of the defect's forms with the learned potential PET-MAD, 2 runs (209 atoms): 318 to 334 s each on 16 vCPUs (AMD EPYC).", "r²SCAN single point with a search for lower states in our DFT code (210 atoms): 409 s on 16 vCPUs (AMD EPYC).", "r²SCAN rough single points on the proposed forms in our DFT code, 2 runs (209 atoms): 94 to 158 s each on 16 vCPUs (AMD EPYC, AMD EPYC 9755).", "r²SCAN relaxation in our DFT code, 8 runs (209 to 210 atoms): 15 to 23 s each on one H100.", "relaxations with a learned potential, and not DFT, 6 runs (209 atoms): 8 to 17 s each on one shared H100.", "r²SCAN single point with a search for lower states in our DFT code, 3 runs (209 atoms): 17 to 28 s each on one H100.", "HSE06 relaxation in our DFT code, 2 runs (210 to 420 atoms): 26 to 34 s each on one H200.", "HSE06 single point with a search for lower states in our DFT code (210 atoms): 53 s on one H200.", "HSE06 relaxation in our DFT code, 8 runs (209 to 419 atoms): 21 to 140 s each on one H100.", "HSE06 single point with a search for lower states in our DFT code, 6 runs (209 atoms): 49 to 70 s each on one H100.", "HISS single point with a search for lower states in our DFT code, 3 runs (209 atoms): 68 to 83 s each on one H100.", "HISS single point with a search for lower states in our DFT code (210 atoms): 81 s on one H200.", "TASK single point with a search for lower states in our DFT code, 3 runs (209 atoms): 19 to 30 s each on one H100.", "TASK single point with a search for lower states in our DFT code (210 atoms): 364 s on 16 vCPUs (AMD EPYC)."]}